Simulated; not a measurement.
{"formula": "Tl3Bi2PuSe6", "space_group": "C2/m", "property": "magnetic ordering temperature, exchange couplings and magnons", "method": {"name": "r²SCAN+rVV10 fit to collinear orders' energies, with a classical Monte Carlo", "program": "The DFT code and UppASD 6.0.2", "known_error": "Our tests had too few crystals with such spins to give its error."}, "notes": ["These values belong to the calculated collinear order, which may well not be the real one, and another order would have others.", "The couplings are from the energies of collinear orders, with the relaxed crystal held. 10 runs were made, in cells of up to 24 atoms. The k-meshes have 30 to 32 points.", "The Curie–Weiss temperature is much rougher than an ordering temperature, and can have the wrong sign where couplings compete.", "With the same couplings, quantum spins S would have mean-field and Curie–Weiss temperatures (S + 1)/S times as large as these classical ones.", "The remaining notes are on the crystal's structure and ground state.", "A partly filled 5f shell has several states in r²SCAN, and a calculation can end in one that is up to 0.1 eV per atom above the lowest, with another gap and another ranking of the magnetic orders.", "r²SCAN puts the filled 5f levels of plutonium too high and the empty ones too low, so the real gap may be much wider than r²SCAN's.", "The ground state's band edges weren't searched for again with spin–orbit coupling, so its gap with that may be too wide. The ground state's two gaps alone don't show whether spin–orbit coupling has inverted the bands.", "With spin–orbit coupling a gap in r²SCAN+rVV10 is usually too narrow, unless the bands are inverted, so it needn't be nearer the real one than the gap without.", "r²SCAN+rVV10 can choose the wrong magnetic order, or give one to a crystal that really has none."], "caution": "Some of these results are doubtful; see the notes after them.", "values": {"neel_temperature_K": null}, "structure": {"cell": {"a": 7.385, "b": 12.749, "c": 7.956, "beta": 108.03}, "sites": [["Tl", "2a", 0, 0, 0], ["Tl", "4g", 0, 0.3334, 0], ["Bi", "4h", 0, 0.1668, 0.5], ["Pu", "2d", 0, 0.5, 0.5], ["Se", "4i", 0.2391, 0, 0.7155], ["Se", "8j", 0.2376, 0.3346, 0.7146]], "relaxed_in": "r²SCAN+rVV10", "starting_structure": "a calculated one from the Alexandria database"}, "ground_state": {"method": "r²SCAN+rVV10", "program": "dft", "energy_above_hull_meV_per_atom": 2, "magnetic_order": "antiferromagnetic", "kind_of_order_is_decided_in_this_method": false}, "notes_on_the_results": {"notes": ["The fit is too poor for any of the figures below to be given as a value. Such a misfit comes from couplings of more than two spins, from orbitals that are filled differently in different orders, or from longer couplings than could be fitted.", "They are fitted to E = −Σ J e·e over pairs of unit vectors, so a positive J favours parallel spins. There are 4 couplings, out to 9.0 Å, which take in those of longer bonds. Of the couplings, 3 are too small to tell from none, and taken as none. The fit misses the energies by 5.7 meV per spin, where those energies span 21 meV per spin. The spins are Pu 5.0 μB, by the orders' net moments. Spin–orbit coupling is left out, and the functional describes the f moments of Pu badly, so what follows may be far from the truth.", "The chief couplings in meV, each with the first atom's number of such neighbours and how their spins lie: Pu–Pu −2.14 (4 at 7.37 Å, opposed).", "All of one atom's couplings add up to: Pu +8.57 meV. In such a sum each counts as positive where it favours this order. In the model, parallel spins lie 8.6 meV per spin above this order, with the structure held.", "In the model this order is stable against every small turn, so no spiral, canting or other order lies lower.", "In a classical Monte Carlo (UppASD) it orders at 14 K, against 33 K in mean field. In one direction its order has next to no stiffness, since its layers or chains are hardly coupled or since couplings cancel, and a lone layer or chain of such spins never quite orders. So the Monte Carlo's figure is only an estimate: the temperature at which the order spreads across the finite sample that was simulated, or across one of its layers. Whether and where the real crystal orders would depend on its anisotropy and on quantum fluctuations, which are left out. The Curie–Weiss temperature is −33 K for these classical spins.", "Magnons, by UppASD's linear spin-wave theory without anisotropy: their band is 3.4 meV wide, and long waves travel at 3.3 km/s in the fastest direction. The long waves' speed in the slowest direction couldn't be settled.", "The remaining notes are on the crystal's structure and ground state.", "The ground state's moments on plutonium are the spins alone, without the orbital moments that spin–orbit coupling brings. The real moments on plutonium, and their order, may be quite different, or they may vanish.", "The magnetic order is undecided, since the lowest states are too close to rank with confidence. The spins lie 7.4 Å or more apart and hardly couple, so they would be paramagnetic at all but the lowest temperatures."]}, "run_times": {"this_property": ["r²SCAN+rVV10 single point, 10 runs (24 atoms, spin-polarised): from 3.3 min to 16 min (both of those: 32 k-points) on 16 vCPUs (Intel Xeon), summing to 57 min.", "UppASD, classical Heisenberg Monte Carlo temperature scan with the model's ground state and spin waves (2 spins and 4 couplings per cell, supercells of some thousands of spins): 34 s on 16 vCPUs (AMD EPYC).", "Together these used 15 vCPU-hours."]}}